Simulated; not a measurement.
{"material": "amorphous SiO₂/largely crystalline HfO₂ with an oxide layer of 50% La and 50% Li", "family": "dipole layers between amorphous silica and largely crystalline hafnia", "design": {"dopant": "La", "codopant": "Li", "share": 50}, "added_cations_1e14_per_cm2": {"La": 3.63, "Li": 3.63}, "method": "Learned potentials made this structure. NEP89 quenched the two films, and PET-MAD relaxed them, and then, with every mass set to 25 u, melted the middle of the stack at 5000 K, held it at 3200 K for 4.5 ps, cooled it to 1400 K in 9 ps and then to 100 K, and relaxed it. r²SCAN at 500 eV (PAW, Γ point, dipole correction) then relaxed it for up to 12 steps, towards 0.12 eV/Å. Atoms tagged 0 stayed where the potentials put them, and those tagged 2 moved as one body. The undoped stacks' and crystalline oxides' values were calculated beforehand in the DFT code, with the same PAW files. A threshold shift is the vacuum step of a blank, which is the same stack with a layer of HfO₂, less this stack's.", "check_against_measurements": "This method missed its check: for six elements, differences between mean shifts were 0.32 V off, where 0.25 was allowed and predicting no change gives 0.44. That supports a large change's direction, and not its size. The other quantities are unchecked. No measured shift was compared for Li.", "limits": "There is no silicon channel, gate metal or fixed charge, and the layer was put at the interface by hand. The potentials have no explicit long-range electrostatics. PET-MAD's energies favour large dipoles more than r²SCAN's do, so it probably exaggerates differences between layers. The slab's free faces can set its gap. The melt's height is fixed by an assumed volume for each oxide, which the added thickness mostly repeats.", "note": "This is one small glass. Its step scatters from glass to glass by 0.6 to 1.2 V, depending on the layer, so only the mean of many is a prediction. A state's shares are as the DFT code divides it among the atoms, and another division would give other shares.", "zero_of_the_shifts": "The blank only adds HfO₂ to HfO₂, which should shift nothing, yet its vacuum step lies 0.26 ± 0.05 V from that of the stack with no layer, for an unknown cause. So the zero of these shifts is unsure by about that much, and those from the blank were mostly more negative than the measured ones.", "threshold_shift_of_all_cells_V": {"mean": -0.989, "standard_error": 0.079, "cells": 128, "mean_from_the_stack_with_no_layer": -0.724}, "r2SCAN": {"vacuum_step_hafnia_less_silica_eV": 0.78, "slab_gap_eV": 3.637, "highest_filled_state_shares": {"Si": 0.0, "O": 0.95, "Hf": 0.05, "Li": 0.0, "La": 0.0}, "lowest_empty_state_shares": {"Si": 0.23, "O": 0.71, "Hf": 0.0, "Li": 0.05, "La": 0.01}, "threshold_shift_V": -2.697, "largest_force_left_eV_per_angstrom": 0.051, "dopants": {"La": {"effective_coordination_number": 4.78, "oxygen_bond_angstrom": 2.38, "share_of_its_oxygens_on_Si": 0.41, "share_of_its_oxygens_on_Hf": 0.71}, "Li": {"effective_coordination_number": 3.07, "oxygen_bond_angstrom": 1.978, "share_of_its_oxygens_on_Si": 0.46, "share_of_its_oxygens_on_Hf": 0.54}}, "Si_O_Si_bridges": 44, "oxygens_on_one_Si": 9, "O_O_bonds": 0}, "structure_from_the_learned_potentials": {"cell_angstrom": [10.5, 10.5, 28.0], "elements": "Si Si O O Si O Si O O O O O Si O O O Si O O O O Si O O Si O O O O O Si O O O O O O Si O O Si O O O Si O O O O O O Si O Si O O O Si O Si Si O Si Si Si Si Si O Si O Si O O O O Hf O Hf O O Hf O O Hf Hf Hf O Hf Hf O Hf O O O O O O O O Hf Hf O O O Hf Hf O Hf O O O O O Hf O O Hf Hf O O O Hf O O O O O Hf O O O Hf Hf O O O O Hf Hf Hf O O O O O Li O O La Li O Li O Li La O O O La La", "tags": "1110110010101001010011110011100110001110111001110010000001111010000001102221222211111211211112222121222122122211211222111121112111222122112121211111111111111111", "positions_angstrom": [[1.521, 9.076, 11.64], [9.793, 4.223, 11.308], [9.532, 7.6, 9.757], [8.092, 8.083, 7.532], [0.174, 2.712, 8.92], [0.283, 10.052, 11.524], [3.524, 4.917, 7.557], [3.116, 3.634, 6.613], [2.202, 8.946, 10.106], [4.098, 6.416, 5.066], [4.14, 3.033, 11.131], [0.769, 2.7, 5.636], [0.855, 1.361, 14.432], [2.774, 8.664, 6.036], [2.64, 6.227, 7.198], [7.724, 1.42, 9.409], [5.498, 5.743, 5.698], [0.094, 4.073, 9.844], [1.29, 6.825, 5.11], [4.812, 10.078, 5.63], [4.756, 8.526, 9.747], [4.307, 4.546, 10.485], [1.003, 7.561, 11.837], [6.09, 1.328, 11.453], [6.309, 0.128, 5.824], [5.06, 5.32, 7.204], [5.82, 8.649, 12.247], [4.308, 9.424, 14.79], [3.404, 4.653, 9.136], [6.863, 2.955, 7.267], [2.055, 2.389, 6.593], [5.182, 1.949, 9.024], [2.615, 9.282, 12.814], [10.346, 6.828, 7.451], [1.585, 2.335, 8.151], [8.13, 5.674, 8.545], [0.759, 1.53, 12.819], [7.415, 0.625, 10.844], [9.414, 2.762, 11.798], [6.619, 6.899, 5.642], [10.177, 1.199, 11.602], [10.478, 1.47, 9.94], [6.841, 7.049, 10.396], [3.594, 10.123, 8.065], [2.75, 7.057, 5.805], [8.297, 4.994, 11.055], [5.907, 4.653, 10.008], [7.056, 9.64, 10.203], [6.418, 1.572, 5.065], [9.166, 7.465, 5.21], [8.642, 0.487, 11.814], [3.431, 10.082, 6.458], [10.021, 4.987, 5.699], [7.791, 7.989, 5.924], [2.642, 0.963, 6.095], [6.151, 4.342, 5.09], [6.517, 0.387, 7.409], [2.722, 9.436, 14.472], [2.137, 0.404, 14.834], [3.572, 9.622, 9.595], [4.761, 1.67, 10.576], [9.66, 3.036, 7.62], [7.26, 5.541, 9.935], [9.029, 7.041, 8.371], [10.364, 6.546, 5.84], [6.956, 3.012, 5.634], [6.589, 1.735, 8.294], [8.534, 3.008, 5.238], [9.867, 3.431, 6.045], [10.492, 5.25, 12.308], [6.046, 8.426, 10.721], [7.341, 9.453, 5.371], [6.001, 7.422, 22.929], [8.394, 9.171, 20.922], [3.194, 0.421, 22.877], [5.433, 3.818, 17.307], [5.672, 2.172, 21.118], [9.81, 0.418, 21.407], [6.001, 0.422, 22.93], [3.144, 9.173, 20.92], [0.772, 7.098, 16.692], [9.985, 8.731, 17.063], [4.486, 6.56, 14.124], [3.07, 1.959, 18.714], [0.443, 3.908, 16.685], [7.145, 9.171, 22.507], [1.118, 5.568, 15.381], [8.531, 2.211, 18.647], [4.559, 7.422, 21.403], [7.024, 9.805, 14.701], [3.327, 9.224, 18.782], [1.417, 2.751, 18.0], [6.694, 2.338, 17.998], [5.672, 5.671, 21.117], [3.143, 2.173, 20.92], [0.752, 0.418, 22.933], [3.143, 5.675, 20.92], [1.046, 2.794, 15.129], [8.442, 3.922, 22.881], [8.578, 5.818, 18.731], [1.897, 5.669, 22.508], [6.001, 3.923, 22.931], [0.422, 9.17, 21.12], [4.319, 5.669, 17.221], [7.146, 5.671, 22.508], [1.897, 2.169, 22.507], [9.423, 7.945, 14.5], [7.146, 2.17, 22.508], [0.751, 3.92, 22.935], [3.192, 3.921, 22.876], [9.816, 7.381, 19.319], [2.179, 7.682, 18.046], [8.393, 2.173, 20.923], [5.755, 7.147, 17.653], [6.669, 7.408, 15.948], [3.193, 7.422, 22.879], [9.809, 7.419, 21.408], [4.56, 3.922, 21.403], [4.429, 0.431, 19.328], [9.326, 3.979, 19.284], [6.763, 5.239, 18.078], [3.043, 5.765, 18.774], [0.421, 5.669, 21.121], [10.046, 0.542, 14.968], [1.318, 5.377, 17.928], [4.822, 8.986, 17.444], [0.421, 2.17, 21.122], [5.836, 8.095, 14.212], [4.068, 3.916, 19.176], [2.092, 0.168, 18.276], [0.753, 7.419, 22.932], [1.898, 9.168, 22.506], [9.809, 3.919, 21.408], [9.42, 2.625, 16.981], [8.442, 7.422, 22.882], [8.442, 0.42, 22.88], [7.376, 7.661, 18.715], [8.818, 9.108, 18.713], [4.561, 0.423, 21.404], [8.86, 9.582, 15.481], [5.672, 9.172, 21.117], [5.856, 3.788, 15.402], [8.393, 5.674, 20.922], [4.376, 7.319, 19.341], [3.948, 5.487, 11.698], [8.299, 6.541, 15.386], [7.213, 6.543, 13.495], [9.562, 0.488, 19.228], [2.181, 6.2, 13.494], [7.848, 9.722, 8.503], [9.493, 5.802, 16.925], [0.909, 7.267, 9.875], [4.176, 2.192, 17.082], [0.54, 0.961, 17.678], [5.692, 0.392, 16.485], [3.781, 0.406, 10.564], [7.84, 10.189, 17.279], [1.905, 8.171, 15.124], [5.804, 4.826, 13.467], [9.125, 7.333, 12.3]]}, "structure_after_r2SCAN": {"cell_angstrom": [10.5, 10.5, 28.0], "elements": "Si Si O O Si O Si O O O O O Si O O O Si O O O O Si O O Si O O O O O Si O O O O O O Si O O Si O O O Si O O O O O O Si O Si O O O Si O Si Si O Si Si Si Si Si O Si O Si O O O O Hf O Hf O O Hf O O Hf Hf Hf O Hf Hf O Hf O O O O O O O O Hf Hf O O O Hf Hf O Hf O O O O O Hf O O Hf Hf O O O Hf O O O O O Hf O O O Hf Hf O O O O Hf Hf Hf O O O O O Li O O La Li O Li O Li La O O O La La", "tags": "1110110010101001010011110011100110001110111001110010000001111010000001102221222211111211211112222121222122122211211222111121112111222122112121211111111111111111", "positions_angstrom": [[1.528, 9.124, 11.612], [9.787, 4.251, 11.292], [9.537, 7.671, 9.72], [8.092, 8.083, 7.532], [0.174, 2.721, 8.92], [0.276, 10.084, 11.549], [3.524, 4.917, 7.557], [3.116, 3.634, 6.613], [2.166, 9.007, 10.056], [4.098, 6.416, 5.066], [4.131, 3.051, 11.114], [0.769, 2.7, 5.636], [0.922, 1.501, 14.303], [2.774, 8.664, 6.036], [2.64, 6.227, 7.198], [7.734, 1.446, 9.396], [5.498, 5.743, 5.698], [0.096, 4.083, 9.829], [1.29, 6.825, 5.11], [4.812, 10.078, 5.63], [4.74, 8.541, 9.753], [4.305, 4.558, 10.474], [1.038, 7.6, 11.776], [6.087, 1.333, 11.431], [6.309, 0.128, 5.824], [5.06, 5.32, 7.204], [5.877, 8.73, 12.204], [4.377, 9.572, 14.699], [3.392, 4.652, 9.129], [6.863, 2.955, 7.267], [2.055, 2.389, 6.593], [5.179, 1.957, 9.014], [2.662, 9.33, 12.741], [10.346, 6.828, 7.451], [1.585, 2.335, 8.151], [8.13, 5.674, 8.545], [0.858, 1.651, 12.677], [7.418, 0.64, 10.827], [9.398, 2.784, 11.762], [6.619, 6.899, 5.642], [10.184, 1.236, 11.578], [10.457, 1.462, 9.906], [6.826, 7.065, 10.346], [3.594, 10.123, 8.065], [2.75, 7.057, 5.805], [8.28, 4.997, 11.033], [5.897, 4.659, 9.979], [7.069, 9.664, 10.144], [6.418, 1.572, 5.065], [9.166, 7.465, 5.21], [8.643, 0.515, 11.793], [3.431, 10.082, 6.458], [10.021, 4.987, 5.699], [7.791, 7.989, 5.924], [2.642, 0.963, 6.095], [6.151, 4.342, 5.09], [6.517, 0.387, 7.409], [2.792, 9.558, 14.394], [2.178, 0.519, 14.714], [3.565, 9.644, 9.598], [4.755, 1.687, 10.57], [9.66, 3.036, 7.62], [7.246, 5.55, 9.926], [9.029, 7.041, 8.371], [10.364, 6.546, 5.84], [6.956, 3.012, 5.634], [6.589, 1.735, 8.294], [8.534, 3.008, 5.238], [9.867, 3.431, 6.045], [10.488, 5.295, 12.262], [6.062, 8.455, 10.684], [7.341, 9.453, 5.371], [6.226, 7.59, 22.809], [8.618, 9.339, 20.802], [3.418, 0.589, 22.757], [5.626, 3.99, 17.248], [5.897, 2.34, 20.998], [10.035, 0.586, 21.287], [6.226, 0.59, 22.81], [3.369, 9.341, 20.8], [0.926, 7.24, 16.657], [10.131, 8.874, 16.919], [4.562, 6.698, 14.075], [3.272, 2.121, 18.616], [0.602, 4.048, 16.601], [7.37, 9.339, 22.387], [1.26, 5.705, 15.319], [8.718, 2.359, 18.56], [4.784, 7.59, 21.283], [7.112, 9.944, 14.621], [3.525, 9.387, 18.669], [1.63, 2.91, 17.876], [6.882, 2.509, 17.916], [5.897, 5.839, 20.997], [3.368, 2.341, 20.8], [0.976, 0.586, 22.813], [3.368, 5.843, 20.8], [1.142, 2.929, 14.999], [8.666, 4.091, 22.761], [8.77, 5.975, 18.641], [2.122, 5.837, 22.388], [6.226, 4.091, 22.811], [0.647, 9.338, 21.0], [4.509, 5.836, 17.124], [7.371, 5.839, 22.388], [2.121, 2.337, 22.388], [9.495, 8.095, 14.372], [7.371, 2.339, 22.388], [0.976, 4.088, 22.816], [3.417, 4.089, 22.756], [10.041, 7.541, 19.177], [2.368, 7.837, 17.968], [8.618, 2.341, 20.803], [5.952, 7.304, 17.581], [6.831, 7.545, 15.855], [3.418, 7.59, 22.759], [10.034, 7.587, 21.288], [4.785, 4.091, 21.283], [4.653, 0.594, 19.188], [9.541, 4.134, 19.153], [6.957, 5.408, 17.986], [3.231, 5.934, 18.67], [0.646, 5.838, 21.001], [10.08, 0.704, 14.767], [1.5, 5.526, 17.842], [5.011, 9.135, 17.322], [0.646, 2.338, 21.003], [5.904, 8.241, 14.189], [4.278, 4.082, 19.07], [2.296, 0.336, 18.181], [0.978, 7.587, 22.812], [2.123, 9.336, 22.387], [10.034, 4.087, 21.288], [9.615, 2.72, 16.892], [8.667, 7.59, 22.762], [8.667, 0.588, 22.76], [7.58, 7.821, 18.627], [9.017, 9.27, 18.599], [4.786, 0.591, 21.285], [8.961, 9.727, 15.373], [5.896, 9.34, 20.997], [6.061, 3.915, 15.344], [8.618, 5.842, 20.803], [4.581, 7.486, 19.227], [3.956, 5.529, 11.658], [8.432, 6.661, 15.305], [7.27, 6.665, 13.424], [9.78, 0.645, 19.111], [2.269, 6.317, 13.441], [8.016, 9.754, 8.536], [9.655, 5.938, 16.822], [0.919, 7.326, 9.862], [4.358, 2.374, 16.976], [0.736, 1.159, 17.63], [5.86, 0.592, 16.437], [3.767, 0.432, 10.555], [8.008, 10.346, 17.186], [1.997, 8.302, 15.069], [5.873, 4.946, 13.438], [9.146, 7.397, 12.261]]}, "run_times": ["melt and quench of 2 cells with the learned potential PET-MAD, 64 runs (160 atoms): 3,018 to 5,734 s each on 4 vCPUs (AMD EPYC, Intel Xeon).", "r²SCAN relaxation, 128 runs (160 atoms): 147 to 932 s each on 16 vCPUs (AMD EPYC, Intel Xeon).", "HSE06 single point, 4 runs (160 atoms): 391 to 880 s each on 16 vCPUs (AMD EPYC, Intel Xeon)."]}